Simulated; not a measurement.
{"formula": "ScMg2Rh5P2", "space_group": "P4/mbm", "property": "optical response and colour of a metal", "method": {"name": "r²SCAN", "program": "dft", "known_error": "In our tests on 21 metals, its reflectance near 633 nm missed the measured one by 4 percentage points in the median, but by 19 to 28 in copper, TiN and AuAl₂, and in an earlier test by 38 in VN."}, "notes": ["The spectrum is that of independent particles, without local fields or spin–orbit coupling. The free electrons' damping isn't calculated, but taken as 0.1 eV. The transitions between bands are smeared by 0.1 eV, and their lifetimes, which would smooth peaks and dips, are left out.", "A reflectance is a flat surface's at normal incidence, and the colour is that of its mirror reflection in daylight. They and ε are means over polarisations. The film is free-standing and has that mean ε, and the sunlight is AM1.5G. The sphere is far smaller than the wavelength, and a value for a range is a mean over photon energy.", "The lowest plasmon is taken as the first energy at which ε₁ rises through zero with an ε₂ under 2, or under 5 if that zero is sharp. The strongest peak of energy loss can lie far higher. Over 8 eV ε₁ often grazes zero, so the plasmon can be many eV wide, and another zero could have counted. Its energy hasn't been tested against measurement."], "structure": {"cell": {"a": 9.48, "c": 3.357}, "sites": [["Sc", "2a", 0, 0, 0], ["Mg", "4g", 0.1732, 0.6732, 0], ["Rh", "2c", 0, 0.5, 0.5], ["Rh", "8j", 0.0727, 0.2168, 0.5], ["P", "4g", 0.3733, 0.8733, 0]], "relaxed_in": "r²SCAN", "starting_structure": "a calculated one from the Alexandria database"}, "values": {"unscreened_plasma_energy_of_free_electrons_eV": 3.87, "least_unscreened_plasma_energy_over_polarisations_eV": 2.04, "polarisation_of_plasmon_and_onset": "along c", "lowest_plasmon_eV": 18.93, "interband_onset_eV": null, "reflectance_percent": {"450 nm": 43, "550 nm": 45, "633 nm": 53, "650 nm": 55}, "permittivity_at_633_nm": {"ε1": -0.87, "ε2": 14}, "interband_ε2": {"0.5 eV": 54, "0.75 eV": 43, "1 eV": 32, "1.25 eV": 23, "1.5 eV": 20, "2 eV": 13, "3 eV": 13, "5 eV": 8.2}, "plasmonic_quality_−ε1/ε2_at_633_nm": 0.06, "colour_CIELAB": {"L*": 73, "a*": 5, "b*": 3, "C*": 6}, "sunlight_absorbed_by_an_opaque_piece_percent": 44, "daylight_through_a_10_nm_film_percent": 34, "width_of_hyperbolic_range_eV": 0.0, "absorption_of_a_small_sphere_in_water_um2_per_um3": {"400 to 700 nm": 17, "700 to 1350 nm": 5.0}, "mean_interband_ε2_from_800_to_2500_nm": 33}, "ground_state": {"method": "r²SCAN", "program": "dft", "energy_above_hull_meV_per_atom": 93, "magnetic_order": "none"}, "notes_on_the_results": {"notes": ["The free electrons' plasma energy is 3.87 eV (2.0 across c and 6.0 along c). The plasmon is given for light polarised along c, where the crystal conducts best. That polarisation's ε₁ first rises through zero at 2.36 eV, but with an ε₂ of 9.3 that is too damped to count as a plasmon. The lowest zero that is sharp, or has little loss, is the plasmon at 18.93 eV.", "For light polarised along c, the ε₂ of the transitions between bands is already over 1 at 0.3 eV, the lowest energy that is looked at, so no onset is given. A clear window, in which it stays under 1 just above the plasmon, is looked for only where the plasmon lies under 5 eV.", "At 633 nm, by axis, ε is 2.7 + 16i across c and −8.0 + 8.5i along c. Depending on the polarisation, it reflects 48% across c and 65% along c, a contrast of 17 points.", "The absorption of a small sphere of it in water has no strong, clear peak between 0.5 and 5 eV, but rises to 59 μm² per μm³ by 5 eV. The sphere's plasmon needs ε₁ near −3.5 and a small ε₂.", "From 0.3 eV, the lowest energy that is looked at, to 2.35 eV, ε₁ is negative for one polarisation and positive for another, and that is the widest of several such stretches. But to count as hyperbolic it has to be larger in size than ε₂ in both, and no such range is 0.05 eV wide. Within that stretch it comes nearest at 0.48 eV, where ε is 21 + 43i across c and −128 + 117i along c."]}, "run_times": {"this_property": ["r²SCAN single point with independent-particle optics (20 atoms, 224 k-points, 112-point k-mesh for the optics, 283 bands, k·p interpolation between the k-points): 5.8 min on 4 vCPUs (Intel Xeon)."]}}